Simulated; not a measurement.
{"material": "amorphous SiO₂/largely crystalline HfO₂ with an oxide layer of 75% Tb and 25% Sc", "family": "dipole layers between amorphous silica and largely crystalline hafnia", "design": {"dopant": "Sc", "codopant": "Tb", "share": 75}, "added_cations_1e14_per_cm2": {"Sc": 1.81, "Tb": 5.44}, "method": "Learned potentials made this structure. NEP89 quenched the two films, and PET-MAD relaxed them, and then, with every mass set to 25 u, melted the middle of the stack at 5000 K, held it at 3200 K for 4.5 ps, cooled it to 1400 K in 9 ps and then to 100 K, and relaxed it. r²SCAN in our DFT code at 500 eV (PAW, Γ point, dipole correction) then relaxed it for up to 12 steps, towards 0.12 eV/Å. Atoms tagged 0 stayed where the potentials put them, and those tagged 2 moved as one body. The undoped stacks' and crystalline oxides' values were calculated beforehand in our DFT code, with the same PAW files. A threshold shift is the vacuum step of a blank, which is the same stack with a layer of HfO₂, less this stack's. The learned potential is poor for open 4f shells, so it melted Y in place of Tb, and only the DFT relaxation tells the two apart. There Tb is trivalent, with its 4f electrons held in the core, so their levels are left out of the gap.", "check_against_measurements": "This method missed its check: for six elements, differences between mean shifts were 0.32 V off, where 0.25 was allowed and predicting no change gives 0.44. That supports a large change's direction, and not its size. The other quantities are unchecked. Measured with Sc alone, in other stacks: −0.05 V for a whole film of its oxide, with fixed charge taken out (Adachi et al., ECS Transactions 11(4), 157, 2007). No measured shift was compared for Tb.", "limits": "There is no silicon channel, gate metal or fixed charge, and the layer was put at the interface by hand. The potentials have no explicit long-range electrostatics. PET-MAD's energies favour large dipoles more than r²SCAN's do, so it probably exaggerates differences between layers. The slab's free faces can set its gap. The melt's height is fixed by an assumed volume for each oxide, which the added thickness mostly repeats.", "note": "This is one small glass. Its step scatters from glass to glass by 0.6 to 1.2 V, depending on the layer, so only the mean of many is a prediction. A state's shares are as our DFT code divides it among the atoms, and another division would give other shares.", "caution": "Some of these results are doubtful; see the notes after them.", "zero_of_the_shifts": "The blank only adds HfO₂ to HfO₂, which should shift nothing, yet its vacuum step lies 0.26 ± 0.05 V from that of the stack with no layer, for an unknown cause. So the zero of these shifts is unsure by about that much, and those from the blank were mostly more negative than the measured ones. This layer's mean shift is negative from the blank and positive from the stack with no layer, so the calculation doesn't show which way it moves a threshold.", "threshold_shift_of_all_cells_V": {"mean": -0.254, "standard_error": 0.078, "cells": 127, "mean_from_the_stack_with_no_layer": 0.014}, "r2SCAN": {"vacuum_step_hafnia_less_silica_eV": -2.588, "slab_gap_eV": 3.644, "highest_filled_state_shares": {"Si": 0.02, "O": 0.95, "Hf": 0.01, "Tb": 0.02, "Sc": 0.0}, "lowest_empty_state_shares": {"Si": 0.0, "O": 0.4, "Hf": 0.58, "Tb": 0.0, "Sc": 0.01}, "threshold_shift_V": 0.283, "largest_force_left_eV_per_angstrom": 0.258, "dopants": {"Sc": {"effective_coordination_number": 5.65, "oxygen_bond_angstrom": 2.095, "share_of_its_oxygens_on_Si": 0.25, "share_of_its_oxygens_on_Hf": 0.92}, "Tb": {"effective_coordination_number": 5.23, "oxygen_bond_angstrom": 2.265, "share_of_its_oxygens_on_Si": 0.54, "share_of_its_oxygens_on_Hf": 0.58}}, "Si_O_Si_bridges": 39, "oxygens_on_one_Si": 18, "O_O_bonds": 0}, "structure_from_the_learned_potentials": {"cell_angstrom": [10.5, 10.5, 29.0], "elements": "Si O Si Si Si O O Si O O Si O O O O O Si O Si O O O O Si O Si Si O O O O Si O O O Si Si Si O O O Si Si Si Si O Si O O O O O O Si O O Si O O O O O O O O O Si O O Si O O Hf Hf O O O O Hf O Hf O O O O O O O Hf O O O O Hf Hf O O O Hf Hf O O Hf Hf O O O Hf O O O O O O O Hf Hf O Hf O O O O O O O O Hf O Hf O Hf Hf O O Hf O Hf O Hf O Hf Hf O O Tb O Tb O O Sc O Tb O O Sc O O Tb O O Tb Tb O", "tags": "00010100000110000111010101100011010000111011011010101100001101001110101121222121112211121121222212212221221122112221221111221112121121122122111111111111111111111111", "positions_angstrom": [[4.517, 4.554, 6.138], [3.075, 4.313, 6.832], [4.161, 9.939, 6.156], [6.582, 2.053, 13.652], [8.043, 7.101, 6.221], [4.313, 0.68, 10.213], [4.951, 3.144, 5.482], [3.866, 0.668, 8.636], [1.1, 3.578, 8.499], [8.564, 9.489, 8.587], [5.426, 1.963, 6.499], [10.31, 9.382, 10.513], [0.673, 1.164, 11.63], [9.339, 2.092, 8.227], [1.422, 2.11, 6.391], [8.844, 5.83, 5.625], [1.598, 0.598, 6.972], [3.265, 5.651, 16.164], [4.536, 1.038, 11.809], [5.889, 1.902, 12.195], [9.036, 8.365, 6.283], [6.675, 5.167, 11.636], [6.899, 2.22, 7.065], [10.014, 5.989, 16.96], [2.257, 0.732, 8.45], [5.238, 5.621, 11.057], [8.704, 9.242, 10.17], [7.51, 6.721, 7.719], [4.508, 1.939, 7.853], [8.569, 0.456, 6.33], [1.978, 6.672, 14.266], [8.134, 10.124, 12.717], [5.689, 4.797, 7.245], [4.039, 4.522, 11.161], [2.621, 10.382, 5.936], [6.006, 6.187, 8.018], [9.541, 4.578, 6.34], [8.461, 1.982, 6.846], [4.946, 6.991, 11.922], [5.499, 6.036, 9.518], [8.01, 7.909, 10.704], [9.264, 9.726, 7.12], [3.098, 3.708, 12.205], [2.386, 5.126, 14.809], [1.624, 3.633, 6.946], [1.542, 9.074, 12.474], [0.437, 10.079, 11.843], [5.227, 0.574, 5.684], [7.133, 3.407, 14.176], [0.638, 4.596, 6.081], [1.543, 3.748, 11.793], [5.017, 7.252, 7.297], [9.252, 6.376, 12.663], [5.157, 2.345, 16.283], [9.304, 4.631, 7.974], [4.519, 5.859, 5.148], [5.155, 7.275, 5.67], [0.322, 10.137, 7.164], [4.552, 10.206, 12.737], [9.731, 9.837, 13.013], [6.736, 7.377, 5.286], [8.023, 10.436, 11.133], [4.384, 8.617, 5.249], [4.37, 9.854, 7.795], [7.574, 0.752, 13.722], [9.89, 3.302, 10.443], [0.225, 2.768, 11.758], [8.979, 3.137, 5.824], [5.923, 7.126, 17.9], [10.008, 3.449, 8.859], [3.408, 2.122, 12.26], [9.835, 2.989, 13.038], [3.708, 2.954, 22.332], [1.729, 6.576, 19.568], [8.951, 1.543, 21.847], [3.71, 1.581, 23.807], [1.96, 4.072, 22.03], [3.317, 8.12, 20.266], [0.209, 2.957, 22.328], [6.808, 0.32, 19.532], [5.674, 2.129, 19.549], [7.73, 5.513, 19.68], [5.456, 1.543, 21.846], [3.705, 6.841, 23.778], [7.106, 7.992, 20.081], [9.902, 6.098, 15.366], [8.992, 7.012, 17.697], [1.963, 9.328, 22.018], [7.336, 6.915, 12.372], [2.93, 9.358, 15.427], [7.208, 4.402, 23.851], [1.023, 6.36, 17.553], [3.704, 4.399, 23.852], [0.211, 8.211, 22.298], [5.456, 5.55, 23.416], [8.956, 4.068, 22.036], [9.227, 2.072, 18.375], [3.714, 9.637, 23.836], [8.961, 0.287, 23.424], [9.744, 10.017, 16.736], [5.456, 4.069, 22.04], [0.21, 4.402, 23.845], [7.211, 8.208, 22.303], [5.782, 6.117, 19.596], [0.207, 6.841, 23.77], [5.454, 6.796, 21.824], [3.186, 0.494, 19.135], [8.994, 7.253, 19.649], [5.465, 9.326, 22.021], [1.96, 6.801, 21.82], [2.212, 8.662, 18.016], [3.779, 2.795, 20.171], [7.205, 1.583, 23.808], [0.212, 9.639, 23.836], [0.21, 1.582, 23.798], [8.93, 0.805, 19.812], [3.712, 8.209, 22.3], [7.205, 6.842, 23.779], [9.129, 3.975, 19.371], [5.981, 1.917, 17.593], [0.438, 0.375, 20.023], [1.096, 0.551, 17.27], [8.952, 6.798, 21.821], [7.215, 9.638, 23.842], [3.599, 1.946, 16.6], [1.892, 3.391, 18.165], [8.918, 9.528, 18.728], [1.96, 5.55, 23.409], [5.097, 3.957, 16.232], [7.205, 2.955, 22.333], [0.117, 2.996, 20.305], [6.703, 9.205, 18.231], [8.958, 5.549, 23.411], [0.388, 8.118, 20.149], [7.458, 2.822, 20.208], [5.463, 0.287, 23.425], [1.964, 1.545, 21.845], [3.616, 4.261, 17.797], [8.96, 9.326, 22.019], [1.963, 0.287, 23.422], [7.665, 9.417, 16.469], [1.978, 9.59, 19.792], [3.085, 10.493, 17.039], [4.976, 7.844, 14.766], [7.344, 8.83, 13.291], [5.711, 6.121, 15.751], [5.456, 4.238, 18.878], [3.59, 8.293, 13.134], [3.338, 4.471, 13.653], [5.095, 9.832, 17.19], [1.885, 2.086, 19.711], [7.182, 6.162, 14.29], [0.326, 2.58, 16.596], [1.264, 4.092, 15.259], [9.593, 4.448, 17.396], [2.062, 7.724, 16.238], [3.498, 5.767, 19.107], [9.527, 1.101, 15.743], [6.016, 9.711, 15.008], [10.406, 5.625, 19.797], [0.259, 8.621, 15.76], [10.494, 7.7, 13.78], [8.873, 4.637, 13.986], [5.549, 1.54, 14.908]]}, "structure_after_r2SCAN": {"cell_angstrom": [10.5, 10.5, 29.0], "elements": "Si O Si Si Si O O Si O O Si O O O O O Si O Si O O O O Si O Si Si O O O O Si O O O Si Si Si O O O Si Si Si Si O Si O O O O O O Si O O Si O O O O O O O O O Si O O Si O O Hf Hf O O O O Hf O Hf O O O O O O O Hf O O O O Hf Hf O O O Hf Hf O O Hf Hf O O O Hf O O O O O O O Hf Hf O Hf O O O O O O O O Hf O Hf O Hf Hf O O Hf O Hf O Hf O Hf Hf O O Tb O Tb O O Sc O Tb O O Sc O O Tb O O Tb Tb O", "tags": "00010100000110000111010101100011010000111011011010101100001101001110101121222121112211121121222212212221221122112221221111221112121121122122111111111111111111111111", "positions_angstrom": [[4.517, 4.554, 6.138], [3.075, 4.313, 6.832], [4.161, 9.939, 6.156], [6.715, 2.203, 13.504], [8.043, 7.101, 6.221], [4.329, 0.707, 10.211], [4.951, 3.144, 5.482], [3.866, 0.668, 8.636], [1.1, 3.578, 8.499], [8.564, 9.489, 8.587], [5.426, 1.963, 6.499], [10.363, 9.404, 10.446], [0.832, 1.25, 11.389], [9.339, 2.092, 8.227], [1.422, 2.11, 6.391], [8.844, 5.83, 5.625], [1.598, 0.598, 6.972], [3.218, 5.854, 16.025], [4.648, 1.118, 11.771], [5.997, 2.026, 12.056], [9.036, 8.365, 6.283], [6.792, 5.179, 11.589], [6.899, 2.22, 7.065], [10.086, 6.275, 16.777], [2.257, 0.732, 8.45], [5.343, 5.615, 11.044], [8.752, 9.25, 10.146], [7.51, 6.721, 7.719], [4.508, 1.939, 7.853], [8.569, 0.456, 6.33], [2.037, 6.823, 14.054], [8.281, 10.222, 12.655], [5.689, 4.797, 7.245], [4.169, 4.498, 11.143], [2.621, 10.382, 5.936], [6.006, 6.187, 8.018], [9.541, 4.578, 6.34], [8.461, 1.982, 6.846], [5.061, 6.982, 11.914], [5.527, 6.061, 9.516], [8.09, 7.914, 10.697], [9.264, 9.726, 7.12], [3.178, 3.733, 12.162], [2.383, 5.291, 14.66], [1.624, 3.633, 6.946], [1.676, 9.205, 12.3], [0.564, 10.197, 11.678], [5.227, 0.574, 5.684], [7.336, 3.525, 14.02], [0.638, 4.596, 6.081], [1.654, 3.796, 11.66], [5.017, 7.252, 7.297], [9.372, 6.328, 12.548], [4.825, 2.518, 15.909], [9.304, 4.631, 7.974], [4.519, 5.859, 5.148], [5.155, 7.275, 5.67], [0.322, 10.137, 7.164], [4.763, 10.282, 12.7], [9.898, 10.066, 12.9], [6.736, 7.377, 5.286], [8.073, 10.458, 11.074], [4.384, 8.617, 5.249], [4.37, 9.854, 7.795], [7.633, 0.843, 13.608], [9.9, 3.357, 10.445], [0.346, 2.81, 11.665], [8.979, 3.137, 5.824], [5.988, 7.452, 17.719], [10.008, 3.449, 8.859], [3.509, 2.154, 12.311], [10.028, 2.95, 12.996], [3.769, 3.38, 22.109], [1.83, 7.013, 19.299], [9.012, 1.969, 21.624], [3.771, 2.008, 23.584], [2.022, 4.498, 21.807], [3.381, 8.561, 20.06], [0.27, 3.383, 22.104], [6.844, 0.749, 19.209], [5.697, 2.509, 19.365], [7.806, 5.903, 19.485], [5.518, 1.969, 21.623], [3.767, 7.268, 23.554], [7.139, 8.379, 19.885], [10.013, 6.409, 15.198], [9.117, 7.375, 17.486], [2.024, 9.754, 21.795], [7.457, 6.903, 12.353], [3.03, 9.456, 15.245], [7.27, 4.828, 23.628], [1.098, 6.564, 17.368], [3.766, 4.826, 23.629], [0.273, 8.638, 22.075], [5.518, 5.976, 23.193], [9.018, 4.495, 21.812], [9.332, 2.42, 18.189], [3.775, 10.064, 23.613], [9.022, 0.713, 23.201], [9.802, 10.118, 16.556], [5.517, 4.496, 21.817], [0.272, 4.828, 23.622], [7.272, 8.634, 22.08], [5.86, 6.495, 19.421], [0.269, 7.268, 23.547], [5.515, 7.223, 21.601], [3.216, 0.834, 18.902], [9.061, 7.639, 19.44], [5.527, 9.752, 21.798], [2.022, 7.228, 21.597], [2.256, 8.746, 17.875], [3.826, 3.24, 19.945], [7.267, 2.01, 23.585], [0.274, 10.065, 23.613], [0.271, 2.009, 23.574], [8.985, 1.163, 19.607], [3.774, 8.635, 22.077], [7.267, 7.268, 23.556], [9.206, 4.365, 19.174], [5.283, 2.252, 17.454], [0.468, 0.774, 19.912], [1.116, 0.564, 17.266], [9.014, 7.224, 21.598], [7.276, 10.065, 23.619], [3.315, 1.915, 15.836], [2.075, 3.543, 17.875], [8.966, 9.842, 18.584], [2.021, 5.976, 23.186], [4.902, 4.123, 15.921], [7.267, 3.382, 22.11], [0.231, 3.43, 20.08], [6.729, 9.527, 18.036], [9.019, 5.976, 23.188], [0.425, 8.508, 19.949], [7.524, 3.198, 19.984], [5.524, 0.714, 23.202], [2.025, 1.971, 21.622], [3.736, 4.55, 17.703], [9.022, 9.753, 21.796], [2.025, 0.714, 23.199], [7.708, 9.664, 16.313], [1.959, 9.961, 19.503], [3.145, 10.66, 16.786], [5.08, 7.94, 14.613], [7.64, 8.869, 13.287], [5.816, 6.252, 15.628], [5.623, 4.624, 18.629], [3.675, 8.36, 12.967], [3.351, 4.552, 13.584], [5.134, 10.088, 16.976], [1.947, 2.417, 19.53], [7.373, 6.226, 14.282], [0.458, 2.693, 16.428], [1.154, 4.34, 15.036], [9.623, 4.748, 17.189], [2.119, 7.863, 16.027], [3.583, 6.102, 18.964], [9.652, 1.225, 15.598], [6.053, 9.864, 14.8], [10.459, 6.034, 19.577], [0.368, 8.819, 15.53], [10.542, 7.862, 13.55], [9.165, 4.676, 13.972], [5.649, 1.733, 14.741]]}, "notes_on_the_results": {"known_limit": "Where our DFT code holds a lanthanide's 4f shell in the core, it uses pslibrary's PAW files with an added f projector. That projector was set by agreement with VASP, so a repeat in VASP isn't wholly independent. "}, "run_times": ["melt and quench of 2 cells with the learned potential PET-MAD, 64 runs (164 atoms): 1,965 to 4,419 s each on 4 vCPUs (AMD EPYC, Intel Xeon).", "r²SCAN relaxation in our DFT code, 128 runs (164 atoms): 109 to 863 s each on 16 vCPUs (AMD EPYC, Intel Xeon).", "HSE06 single point in our DFT code, 4 runs (164 atoms): 542 to 845 s each on 16 vCPUs (AMD EPYC, Intel Xeon)."]}